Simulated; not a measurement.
{"material": "amorphous SiSnO₄ on Ge", "family": "amorphous insulators on silicon, germanium and other cubic channels", "design": {"channel": "Ge", "host": "Si", "guest": "Sn", "share": 0.5, "nitrogen": 0}, "what": "one periodic stack of amorphous SiSnO₄ and Ge(001), with two interfaces", "formula": "Sn23Ge88O108Si23", "method": "A stack is periodic, with two abrupt interfaces on Ge(001), and has no native oxide, interlayer, hydrogen or fixed charge. The insulator has just enough extra anions to take the electrons of the faces' cut bonds. The insulator was melted and quenched between the faces by the learned potential PET-MAD, with every mass set to 25 u, under restraints that keep the channel whole, its back bonds free of anions, the anions apart and the film unpolarised. Then r²SCAN relaxed it for up to about eight steps at one k-point, with the channel's inner planes held, and lined up the two sides by the potentials at their atoms. The insulator's edges are medians over 6 cells of the glass alone, which PET-MAD quenched and r²SCAN relaxed. They are from PBE0 with 1/ε∞ of exact exchange, in one snapshot of PET-MAD's zero-point and 300 K vibrations. The channel's edges are HSE06's at r²SCAN's lattice, with the valence edge raised as spin–orbit coupling raises r²SCAN's. The code is our DFT code, but for the channel's lattice and spin–orbit shift and the glass's ε∞, which are VASP's.", "check_against_measurements": {"summary": "This method failed its check, against internal photoemission from one group on 12 channels and photoemission from seven groups on silicon. Between channels, a change in the insulator's conduction edge over the channel's valence edge was 0.68 eV off (root mean square), where 0.5 was allowed and predicting no change gives 0.70. A change of insulator was 0.69 eV off for electrons, against 0.64, and 0.87 for holes, against 0.92. Without silica, both were about twice as far off as predicting no change. Against internal photoemission, the conduction edges of insulators other than silica lay 0.5 eV too low on silicon, on average, and 0.5 eV too high on germanium. Barriers for holes were 0.7 eV too high on average, and Al₂O₃'s and HfO₂'s on silicon 0.9 to 2.3 eV too high. Nine of the alloy channels weren't compared, SiGe among them. The channel's gap, which the barrier for electrons subtracts, is unchecked, as are the density, the permittivity and the bonds.", "properties": {}}, "caveats": ["The potential feels no long-range field, and it sets where the ions near the interface end up, and so the interface's dipole. Melting eight pairs again in r²SCAN moved their mean barriers by up to 0.7 eV, and the standard errors leave that out.", "A stack has a gap if r²SCAN gives it over 0.3 eV at its one k-point. The others are averaged in, and the mean is unsound if they are the majority.", "By our own rule, a cell is partly crystallised if its cations' strongest Bragg peak is over half a perfect crystal's. Glassy ones have 0.15 to 0.4 of it, and some lie between.", "The hybrid's gaps of these glasses can miss those of real films by about 2 eV either way. Silica's is 9.9 eV against a measured 8.9 (Afanas'ev and Stesmans, 2000)."], "this_stack": {"electron_barrier_ev": null, "hole_barrier_ev": null, "r2scan_gap_at_one_k_point_ev": 0.002}, "mean_of_all_stacks": {"electron_barrier_ev": null, "hole_barrier_ev": null, "percent_with_a_gap": 30.0}, "partly_crystallised": false, "strongest_bragg_peak_of_the_cations": 0.168, "mean_atom_of_the_channel_faces": {"bonds_to_insulator_anions": 2.188, "bonds_to_insulator_cations": 0.0, "bonds_along_the_face": 0.0, "share_with_under_four_bonds": 0.0}, "largest_force_left_ev_angstrom": 0.193, "quench_ps": 14.1, "structure_from_learned_potential": {"lattice_angstrom": [[11.361, 0.0, 0.0], [0.0, 11.361, 0.0], [0.0, 0.0, 33.027]], "sites_fractional": [["Ge", 0.9934, 0.9809, 0.4268], ["Ge", 0.2725, 0.2723, 0.4275], ["Ge", 0.9665, 0.494, 0.4295], ["Ge", 0.2643, 0.7569, 0.429], ["Ge", 0.5394, 0.0332, 0.4339], ["Ge", 0.7675, 0.2465, 0.434], ["Ge", 0.4978, 0.4821, 0.4317], ["Ge", 0.7776, 0.7708, 0.4248], ["Ge", 0.1238, 0.3863, 0.3898], ["Ge", 0.3825, 0.1226, 0.3894], ["Ge", 0.1348, 0.8744, 0.3854], ["Ge", 0.387, 0.6244, 0.3882], ["Ge", 0.6389, 0.3712, 0.3895], ["Ge", 0.8823, 0.1261, 0.3871], ["Ge", 0.6278, 0.8836, 0.3882], ["Ge", 0.8776, 0.6303, 0.3816], ["Ge", 0.0053, 0.2552, 0.3456], ["Ge", 0.2559, 0.0036, 0.3448], ["Ge", 0.0071, 0.7536, 0.3427], ["Ge", 0.2527, 0.5046, 0.3456], ["Ge", 0.5037, 0.2528, 0.346], ["Ge", 0.7537, 0.0037, 0.3444], ["Ge", 0.5046, 0.7541, 0.3454], ["Ge", 0.7493, 0.5006, 0.3439], ["Ge", 0.125, 0.125, 0.301], ["Ge", 0.375, 0.375, 0.301], ["Ge", 0.125, 0.625, 0.301], ["Ge", 0.375, 0.875, 0.301], ["Ge", 0.625, 0.125, 0.301], ["Ge", 0.875, 0.375, 0.301], ["Ge", 0.625, 0.625, 0.301], ["Ge", 0.875, 0.875, 0.301], ["Ge", 0.0, 0.0, 0.258], ["Ge", 0.25, 0.25, 0.258], ["Ge", 0.0, 0.5, 0.258], ["Ge", 0.25, 0.75, 0.258], ["Ge", 0.5, 0.0, 0.258], ["Ge", 0.75, 0.25, 0.258], ["Ge", 0.5, 0.5, 0.258], ["Ge", 0.75, 0.75, 0.258], ["Ge", 0.125, 0.375, 0.215], ["Ge", 0.375, 0.125, 0.215], ["Ge", 0.125, 0.875, 0.215], ["Ge", 0.375, 0.625, 0.215], ["Ge", 0.625, 0.375, 0.215], ["Ge", 0.875, 0.125, 0.215], ["Ge", 0.625, 0.875, 0.215], ["Ge", 0.875, 0.625, 0.215], ["Ge", 0.0, 0.25, 0.172], ["Ge", 0.25, 0.0, 0.172], ["Ge", 0.0, 0.75, 0.172], ["Ge", 0.25, 0.5, 0.172], ["Ge", 0.5, 0.25, 0.172], ["Ge", 0.75, 0.0, 0.172], ["Ge", 0.5, 0.75, 0.172], ["Ge", 0.75, 0.5, 0.172], ["Ge", 0.125, 0.125, 0.129], ["Ge", 0.375, 0.375, 0.129], ["Ge", 0.125, 0.625, 0.129], ["Ge", 0.375, 0.875, 0.129], ["Ge", 0.625, 0.125, 0.129], ["Ge", 0.875, 0.375, 0.129], ["Ge", 0.625, 0.625, 0.129], ["Ge", 0.875, 0.875, 0.129], ["Ge", 0.0058, 0.9973, 0.0853], ["Ge", 0.245, 0.2518, 0.0866], ["Ge", 0.9922, 0.5014, 0.0821], ["Ge", 0.2475, 0.7566, 0.0855], ["Ge", 0.501, 0.9984, 0.0857], ["Ge", 0.7561, 0.2496, 0.0829], ["Ge", 0.5042, 0.4979, 0.0854], ["Ge", 0.7538, 0.7502, 0.0852], ["Ge", 0.126, 0.3762, 0.0423], ["Ge", 0.3534, 0.1095, 0.0464], ["Ge", 0.1331, 0.8853, 0.0382], ["Ge", 0.3754, 0.6265, 0.0479], ["Ge", 0.6274, 0.3761, 0.0381], ["Ge", 0.886, 0.1209, 0.0424], ["Ge", 0.6467, 0.8906, 0.0442], ["Ge", 0.8735, 0.6386, 0.0347], ["Ge", 0.0188, 0.2347, 0.9995], ["Ge", 0.2278, 0.0336, 0.9878], ["Ge", 0.0146, 0.7629, 0.993], ["Ge", 0.2268, 0.5335, 0.0053], ["Ge", 0.4858, 0.2358, 0.0138], ["Ge", 0.7976, 0.9803, 0.9944], ["Ge", 0.51, 0.7569, 0.014], ["Ge", 0.7146, 0.5891, 0.9788], ["Sn", 0.5974, 0.7032, 0.7198], ["O", 0.2875, 0.0124, 0.937], ["O", 0.7923, 0.342, 0.8977], ["O", 0.8456, 0.5723, 0.8296], ["O", 0.9651, 0.1775, 0.647], ["O", 0.1193, 0.1388, 0.9744], ["Sn", 0.3426, 0.1167, 0.6193], ["O", 0.3364, 0.1332, 0.681], ["O", 0.3458, 0.4043, 0.7155], ["Si", 0.7029, 0.8441, 0.7952], ["O", 0.1315, 0.6317, 0.5403], ["O", 0.3856, 0.1305, 0.8488], ["O", 0.2071, 0.5129, 0.6088], ["O", 0.7557, 0.0611, 0.9502], ["O", 0.4076, 0.8998, 0.8695], ["O", 0.3735, 0.3619, 0.5237], ["Si", 0.1739, 0.4187, 0.8013], ["Sn", 0.0344, 0.9741, 0.5279], ["O", 0.9844, 0.4668, 0.9125], ["O", 0.9185, 0.6543, 0.7461], ["Sn", 0.2855, 0.2491, 0.7277], ["Sn", 0.7309, 0.6564, 0.8689], ["O", 0.392, 0.1309, 0.7577], ["O", 0.8581, 0.2959, 0.5647], ["O", 0.892, 0.8693, 0.9765], ["O", 0.9305, 0.0297, 0.8663], ["O", 0.2756, 0.2962, 0.9147], ["O", 0.2542, 0.9304, 0.8043], ["O", 0.1953, 0.4577, 0.4895], ["Sn", 0.6385, 0.3961, 0.9143], ["Sn", 0.2571, 0.0007, 0.8591], ["O", 0.7332, 0.21, 0.6514], ["O", 0.7037, 0.7822, 0.6823], ["Si", 0.5589, 0.5133, 0.6042], ["Sn", 0.079, 0.6286, 0.7265], ["O", 0.5265, 0.7457, 0.5008], ["Si", 0.4901, 0.8062, 0.8432], ["Si", 0.5802, 0.4402, 0.8151], ["O", 0.8653, 0.1874, 0.7194], ["O", 0.5352, 0.5891, 0.5622], ["O", 0.1436, 0.3103, 0.5473], ["O", 0.4819, 0.5084, 0.7892], ["O", 0.1059, 0.7629, 0.6884], ["O", 0.5728, 0.8857, 0.8129], ["O", 0.5861, 0.6783, 0.975], ["O", 0.5826, 0.0731, 0.692], ["Si", 0.594, 0.1943, 0.6621], ["O", 0.4014, 0.7241, 0.8188], ["O", 0.5943, 0.2208, 0.9151], ["O", 0.5346, 0.5226, 0.4817], ["Sn", 0.9842, 0.2579, 0.7553], ["O", 0.0871, 0.5056, 0.6828], ["O", 0.6384, 0.1465, 0.442], ["O", 0.6574, 0.5368, 0.7184], ["O", 0.9024, 0.7134, 0.8877], ["O", 0.0617, 0.0261, 0.4718], ["O", 0.3459, 0.6188, 0.5151], ["O", 0.1619, 0.2981, 0.7729], ["O", 0.2023, 0.5226, 0.7673], ["O", 0.1694, 0.1874, 0.6252], ["Sn", 0.4157, 0.8895, 0.9322], ["O", 0.8644, 0.3793, 0.4249], ["O", 0.9886, 0.4167, 0.6125], ["O", 0.6592, 0.4355, 0.9843], ["O", 0.5206, 0.3124, 0.8303], ["Sn", 0.9985, 0.5651, 0.865], ["Si", 0.6193, 0.1033, 0.9422], ["O", 0.2672, 0.7417, 0.5928], ["O", 0.3558, 0.1547, 0.5625], ["Si", 0.2118, 0.5937, 0.5016], ["O", 0.1752, 0.6759, 0.4631], ["Sn", 0.953, 0.8629, 0.8588], ["Sn", 0.4835, 0.2688, 0.5567], ["O", 0.228, 0.2342, 0.4769], ["O", 0.4178, 0.8621, 0.9905], ["O", 0.9295, 0.8424, 0.5251], ["Sn", 0.7059, 0.9399, 0.706], ["Sn", 0.0256, 0.2489, 0.5838], ["Si", 0.1555, 0.8916, 0.6991], ["O", 0.5382, 0.8792, 0.7285], ["O", 0.0492, 0.6466, 0.6158], ["O", 0.3354, 0.9462, 0.6165], ["O", 0.6944, 0.4116, 0.7879], ["O", 0.2722, 0.5027, 0.9546], ["Si", 0.4439, 0.8617, 0.4974], ["Si", 0.2379, 0.3357, 0.5122], ["Sn", 0.4211, 0.003, 0.7147], ["Sn", 0.8275, 0.4733, 0.5775], ["O", 0.3051, 0.7553, 0.9227], ["O", 0.5553, 0.9888, 0.9233], ["Si", 0.004, 0.1447, 0.8509], ["O", 0.8124, 0.2366, 0.4858], ["O", 0.8283, 0.0074, 0.672], ["Sn", 0.8095, 0.5298, 0.7671], ["Si", 0.7557, 0.2912, 0.5262], ["O", 0.1455, 0.1258, 0.8491], ["Si", 0.0803, 0.5151, 0.6343], ["O", 0.9901, 0.2484, 0.8836], ["O", 0.0557, 0.4478, 0.8246], ["O", 0.4577, 0.4182, 0.9095], ["O", 0.6818, 0.7115, 0.775], ["O", 0.1711, 0.9273, 0.5583], ["Sn", 0.8924, 0.6852, 0.507], ["O", 0.5003, 0.3853, 0.5991], ["Si", 0.8442, 0.1479, 0.6735], ["O", 0.0342, 0.8247, 0.8084], ["Sn", 0.3508, 0.6211, 0.7758], ["O", 0.9376, 0.4208, 0.7491], ["Sn", 0.5016, 0.4656, 0.6968], ["O", 0.0724, 0.7609, 0.9433], ["O", 0.6985, 0.4993, 0.6146], ["O", 0.3883, 0.8804, 0.5415], ["O", 0.5168, 0.162, 0.6223], ["Si", 0.4891, 0.6142, 0.5163], ["O", 0.1053, 0.6264, 0.006], ["O", 0.6381, 0.2186, 0.5382], ["O", 0.1366, 0.8809, 0.8823], ["O", 0.9785, 0.0953, 0.5636], ["O", 0.1172, 0.2041, 0.707], ["O", 0.8711, 0.6289, 0.5614], ["O", 0.7341, 0.4319, 0.5268], ["O", 0.1449, 0.6531, 0.8748], ["O", 0.3467, 0.8505, 0.4608], ["Sn", 0.5315, 0.1291, 0.8078], ["Si", 0.29, 0.8754, 0.5768], ["Sn", 0.3713, 0.2999, 0.8654], ["O", 0.2887, 0.408, 0.8289], ["O", 0.2023, 0.7334, 0.7636], ["O", 0.1068, 0.935, 0.7433], ["O", 0.1096, 0.9942, 0.6675], ["O", 0.5507, 0.3013, 0.6893], ["Si", 0.9253, 0.3372, 0.9141], ["O", 0.4011, 0.3335, 0.9835], ["O", 0.6229, 0.5002, 0.8582], ["O", 0.5767, 0.7403, 0.8751], ["Si", 0.3489, 0.3887, 0.9428], ["O", 0.3904, 0.3708, 0.4361], ["O", 0.9316, 0.2955, 0.9611], ["Si", 0.1495, 0.8593, 0.7828], ["O", 0.2984, 0.8908, 0.7012], ["O", 0.5185, 0.9771, 0.4835], ["Si", 0.0958, 0.1335, 0.6639], ["O", 0.5022, 0.5632, 0.6466], ["O", 0.4333, 0.6335, 0.7218], ["O", 0.571, 0.131, 0.9877], ["O", 0.7535, 0.6992, 0.471], ["Si", 0.1696, 0.6413, 0.5879], ["O", 0.8929, 0.8679, 0.4406], ["O", 0.7541, 0.9393, 0.7638], ["O", 0.7223, 0.5645, 0.9241], ["O", 0.7845, 0.8222, 0.835], ["O", 0.9557, 0.1761, 0.8057], ["Si", 0.1703, 0.7562, 0.9082], ["O", 0.9717, 0.5525, 0.4789]]}, "structure_after_r2scan": {"lattice_angstrom": [[11.361, 0.0, 0.0], [0.0, 11.361, 0.0], [0.0, 0.0, 33.027]], "sites_fractional": [["Ge", 0.9898, 0.9765, 0.4271], ["Ge", 0.2709, 0.2689, 0.4272], ["Ge", 0.9635, 0.4864, 0.4293], ["Ge", 0.2596, 0.7535, 0.4286], ["Ge", 0.5311, 0.029, 0.4325], ["Ge", 0.7613, 0.2417, 0.4332], ["Ge", 0.4916, 0.4784, 0.4302], ["Ge", 0.7752, 0.7689, 0.4254], ["Ge", 0.1228, 0.3833, 0.3901], ["Ge", 0.3774, 0.1203, 0.3886], ["Ge", 0.1316, 0.8722, 0.3855], ["Ge", 0.3846, 0.6246, 0.3881], ["Ge", 0.6348, 0.3695, 0.3894], ["Ge", 0.8795, 0.1222, 0.3874], ["Ge", 0.6265, 0.881, 0.3885], ["Ge", 0.8745, 0.6266, 0.3824], ["Ge", 0.0035, 0.2527, 0.3457], ["Ge", 0.2529, 0.001, 0.344], ["Ge", 0.0035, 0.7505, 0.3428], ["Ge", 0.2506, 0.5027, 0.3455], ["Ge", 0.5015, 0.2506, 0.3458], ["Ge", 0.7521, 0.0012, 0.3443], ["Ge", 0.504, 0.7528, 0.345], ["Ge", 0.7469, 0.4981, 0.3436], ["Ge", 0.125, 0.125, 0.301], ["Ge", 0.375, 0.375, 0.301], ["Ge", 0.125, 0.625, 0.301], ["Ge", 0.375, 0.875, 0.301], ["Ge", 0.625, 0.125, 0.301], ["Ge", 0.875, 0.375, 0.301], ["Ge", 0.625, 0.625, 0.301], ["Ge", 0.875, 0.875, 0.301], ["Ge", 0.0, 0.0, 0.258], ["Ge", 0.25, 0.25, 0.258], ["Ge", 0.0, 0.5, 0.258], ["Ge", 0.25, 0.75, 0.258], ["Ge", 0.5, 0.0, 0.258], ["Ge", 0.75, 0.25, 0.258], ["Ge", 0.5, 0.5, 0.258], ["Ge", 0.75, 0.75, 0.258], ["Ge", 0.125, 0.375, 0.215], ["Ge", 0.375, 0.125, 0.215], ["Ge", 0.125, 0.875, 0.215], ["Ge", 0.375, 0.625, 0.215], ["Ge", 0.625, 0.375, 0.215], ["Ge", 0.875, 0.125, 0.215], ["Ge", 0.625, 0.875, 0.215], ["Ge", 0.875, 0.625, 0.215], ["Ge", 0.0, 0.25, 0.172], ["Ge", 0.25, 0.0, 0.172], ["Ge", 0.0, 0.75, 0.172], ["Ge", 0.25, 0.5, 0.172], ["Ge", 0.5, 0.25, 0.172], ["Ge", 0.75, 0.0, 0.172], ["Ge", 0.5, 0.75, 0.172], ["Ge", 0.75, 0.5, 0.172], ["Ge", 0.125, 0.125, 0.129], ["Ge", 0.375, 0.375, 0.129], ["Ge", 0.125, 0.625, 0.129], ["Ge", 0.375, 0.875, 0.129], ["Ge", 0.625, 0.125, 0.129], ["Ge", 0.875, 0.375, 0.129], ["Ge", 0.625, 0.625, 0.129], ["Ge", 0.875, 0.875, 0.129], ["Ge", 0.0008, 0.9991, 0.0847], ["Ge", 0.2445, 0.2521, 0.088], ["Ge", 0.9907, 0.5009, 0.083], ["Ge", 0.2465, 0.7535, 0.0851], ["Ge", 0.4976, 0.0004, 0.087], ["Ge", 0.7561, 0.2489, 0.0839], ["Ge", 0.5007, 0.4987, 0.0858], ["Ge", 0.7504, 0.7516, 0.0856], ["Ge", 0.124, 0.3748, 0.0442], ["Ge", 0.349, 0.1072, 0.048], ["Ge", 0.1218, 0.8758, 0.0391], ["Ge", 0.3687, 0.6191, 0.0457], ["Ge", 0.621, 0.3688, 0.041], ["Ge", 0.8745, 0.1192, 0.0405], ["Ge", 0.6348, 0.8882, 0.0455], ["Ge", 0.8663, 0.6336, 0.0361], ["Ge", 0.0194, 0.2323, 0.0032], ["Ge", 0.221, 0.0208, 0.9937], ["Ge", 0.9982, 0.7578, 0.9947], ["Ge", 0.2171, 0.5267, 0.0033], ["Ge", 0.4789, 0.2336, 0.0154], ["Ge", 0.7743, 0.9765, 0.9951], ["Ge", 0.5043, 0.7517, 0.0147], ["Ge", 0.7068, 0.581, 0.9804], ["Sn", 0.5884, 0.6976, 0.7182], ["O", 0.2652, 0.9952, 0.9424], ["O", 0.7654, 0.2832, 0.9228], ["O", 0.8306, 0.5627, 0.8242], ["O", 0.9396, 0.1839, 0.6489], ["O", 0.1162, 0.1294, 0.9815], ["Sn", 0.3167, 0.1099, 0.6188], ["O", 0.3128, 0.1256, 0.68], ["O", 0.3449, 0.4144, 0.7269], ["Si", 0.6761, 0.83, 0.7971], ["O", 0.1243, 0.6222, 0.5369], ["O", 0.3744, 0.0856, 0.8465], ["O", 0.1933, 0.5118, 0.6069], ["O", 0.7227, 0.0396, 0.9483], ["O", 0.3729, 0.8539, 0.8686], ["O", 0.3619, 0.3566, 0.5267], ["Si", 0.1813, 0.384, 0.8151], ["Sn", 0.0368, 0.9742, 0.5281], ["O", 0.9129, 0.447, 0.9029], ["O", 0.8609, 0.6496, 0.7339], ["Sn", 0.2764, 0.2464, 0.7304], ["Sn", 0.7152, 0.6306, 0.868], ["O", 0.3704, 0.1061, 0.7569], ["O", 0.8408, 0.2863, 0.5632], ["O", 0.8682, 0.8618, 0.9813], ["O", 0.9044, 0.0081, 0.8595], ["O", 0.2955, 0.258, 0.9233], ["O", 0.2188, 0.8864, 0.7983], ["O", 0.189, 0.4465, 0.4881], ["Sn", 0.6292, 0.3832, 0.9193], ["Sn", 0.2341, 0.9674, 0.8502], ["O", 0.7077, 0.2108, 0.6541], ["O", 0.6895, 0.7873, 0.682], ["Si", 0.5517, 0.5122, 0.6019], ["Sn", 0.0222, 0.6357, 0.7149], ["O", 0.516, 0.7429, 0.4986], ["Si", 0.4634, 0.7718, 0.8404], ["Si", 0.5876, 0.3977, 0.8172], ["O", 0.8459, 0.2272, 0.7208], ["O", 0.5259, 0.5866, 0.5602], ["O", 0.1282, 0.2995, 0.5449], ["O", 0.4951, 0.4829, 0.7961], ["O", 0.0566, 0.7718, 0.6792], ["O", 0.546, 0.8679, 0.8157], ["O", 0.5834, 0.675, 0.9761], ["O", 0.5561, 0.0651, 0.69], ["Si", 0.5685, 0.1873, 0.6617], ["O", 0.3841, 0.7019, 0.8091], ["O", 0.5567, 0.1999, 0.9082], ["O", 0.5307, 0.5201, 0.4801], ["Sn", 0.9783, 0.2691, 0.7576], ["O", 0.0579, 0.5045, 0.6774], ["O", 0.6236, 0.1492, 0.4377], ["O", 0.6454, 0.5261, 0.7175], ["O", 0.8811, 0.6908, 0.8864], ["O", 0.0531, 0.029, 0.4725], ["O", 0.3381, 0.6115, 0.5129], ["O", 0.1552, 0.2894, 0.7768], ["O", 0.2112, 0.5091, 0.7945], ["O", 0.145, 0.1896, 0.6255], ["Sn", 0.3841, 0.8717, 0.9321], ["O", 0.8669, 0.368, 0.4299], ["O", 0.9736, 0.4123, 0.6072], ["O", 0.6501, 0.4293, 0.9876], ["O", 0.523, 0.2729, 0.83], ["Sn", 0.9814, 0.543, 0.8609], ["Si", 0.5882, 0.0847, 0.9385], ["O", 0.2494, 0.7421, 0.5903], ["O", 0.3355, 0.1513, 0.5627], ["Si", 0.2054, 0.5832, 0.4985], ["O", 0.1693, 0.6624, 0.4595], ["Sn", 0.9294, 0.8409, 0.8578], ["Sn", 0.47, 0.2602, 0.5594], ["O", 0.2286, 0.2244, 0.4766], ["O", 0.4129, 0.853, 0.9896], ["O", 0.9657, 0.8219, 0.5291], ["Sn", 0.6803, 0.9416, 0.7083], ["Sn", 0.0088, 0.243, 0.5819], ["Si", 0.1137, 0.8895, 0.6976], ["O", 0.5126, 0.8698, 0.7267], ["O", 0.0318, 0.6422, 0.6101], ["O", 0.3331, 0.9386, 0.6185], ["O", 0.6975, 0.3801, 0.7866], ["O", 0.2525, 0.4797, 0.9528], ["Si", 0.4343, 0.8599, 0.4971], ["Si", 0.2297, 0.3257, 0.5118], ["Sn", 0.3884, 0.9856, 0.7112], ["Sn", 0.8108, 0.4663, 0.5717], ["O", 0.2707, 0.7383, 0.9292], ["O", 0.5201, 0.9735, 0.9192], ["Si", 0.9822, 0.1259, 0.849], ["O", 0.7957, 0.2183, 0.4859], ["O", 0.8125, 0.0232, 0.6844], ["Sn", 0.7874, 0.5163, 0.7638], ["Si", 0.7369, 0.2743, 0.5254], ["O", 0.1224, 0.0971, 0.8476], ["Si", 0.0615, 0.5114, 0.6287], ["O", 0.9571, 0.2183, 0.8851], ["O", 0.0545, 0.4042, 0.8353], ["O", 0.4549, 0.4101, 0.9136], ["O", 0.6568, 0.7013, 0.7751], ["O", 0.1758, 0.9505, 0.5613], ["Sn", 0.8957, 0.685, 0.5045], ["O", 0.494, 0.3831, 0.5996], ["Si", 0.8226, 0.1634, 0.6784], ["O", 0.0028, 0.7831, 0.8083], ["Sn", 0.3581, 0.5651, 0.7743], ["O", 0.9433, 0.4376, 0.754], ["Sn", 0.4896, 0.4616, 0.6934], ["O", 0.0364, 0.7623, 0.9427], ["O", 0.6914, 0.4987, 0.6121], ["O", 0.3862, 0.8754, 0.5427], ["O", 0.494, 0.1598, 0.621], ["Si", 0.4812, 0.6108, 0.5139], ["O", 0.1005, 0.6238, 0.0018], ["O", 0.6209, 0.2023, 0.5397], ["O", 0.1145, 0.8573, 0.8798], ["O", 0.964, 0.086, 0.5644], ["O", 0.0976, 0.2135, 0.7081], ["O", 0.8507, 0.6222, 0.5565], ["O", 0.7101, 0.4145, 0.5248], ["O", 0.1199, 0.6265, 0.8811], ["O", 0.3278, 0.8483, 0.4641], ["Sn", 0.5162, 0.0927, 0.8019], ["Si", 0.286, 0.875, 0.5772], ["Sn", 0.3964, 0.2428, 0.8751], ["O", 0.2898, 0.3364, 0.8405], ["O", 0.1435, 0.695, 0.7543], ["O", 0.0586, 0.9094, 0.743], ["O", 0.0812, 0.004, 0.6698], ["O", 0.5149, 0.2914, 0.6891], ["Si", 0.9046, 0.3117, 0.917], ["O", 0.3998, 0.3466, 0.9895], ["O", 0.6378, 0.4543, 0.8603], ["O", 0.5521, 0.6963, 0.8691], ["Si", 0.3455, 0.3749, 0.9455], ["O", 0.3881, 0.366, 0.4379], ["O", 0.9672, 0.3076, 0.9608], ["Si", 0.1084, 0.8188, 0.7778], ["O", 0.2561, 0.8803, 0.7023], ["O", 0.5084, 0.9744, 0.4825], ["Si", 0.0708, 0.1431, 0.6654], ["O", 0.4967, 0.5641, 0.6447], ["O", 0.4289, 0.6221, 0.7221], ["O", 0.5431, 0.1294, 0.9824], ["O", 0.7499, 0.7021, 0.4726], ["Si", 0.1561, 0.6387, 0.5843], ["O", 0.8935, 0.8612, 0.4433], ["O", 0.7221, 0.9311, 0.7668], ["O", 0.7041, 0.5517, 0.9255], ["O", 0.7578, 0.8055, 0.8366], ["O", 0.939, 0.1737, 0.8048], ["Si", 0.1405, 0.7397, 0.9104], ["O", 0.9682, 0.5466, 0.4787]]}, "definitions": "The barrier for holes is the channel's valence edge less the insulator's, and that for electrons is the insulator's conduction edge less the channel's. By our own rule, the glass's valence edge passes over one filled level for every 20 anions, which in oxides usually puts it 0.2 to 0.7 eV under the highest, and with nitrogen can put it further. Its conduction edge passes over up to as many empty levels that are spread over fewer than ten atoms.", "notes_on_the_results": {"why_null": "Most of this design's stacks have no gap, so charge can cross their interfaces and pin the line-up. The mean barriers are left null, as are those of each stack with no gap."}, "run_times": ["r²SCAN and HSE06 on the channel's crystal in our DFT code (8 atoms): 44 s on 16 vCPUs (Intel Xeon).", "melt, quench and vibrations of the glass with PET-MAD, 6 runs (114 atoms): 2,376 to 2,597 s each on 4 vCPUs (AMD EPYC).", "r²SCAN relaxation of the glass in our DFT code, 6 runs (114 atoms): 171 to 1,532 s each on 16 vCPUs (AMD EPYC, Intel Xeon).", "levels of the glass in our DFT code, once with HSE06 and twice with dielectric-dependent PBE0, 6 runs (114 atoms): 334 to 746 s each on 16 vCPUs (AMD EPYC, Intel Xeon).", "melt and quench of the insulator on the channel with PET-MAD, 10 runs (242 atoms): 698 to 1,727 s each on 16 vCPUs (AMD EPYC, Intel Xeon).", "r²SCAN relaxation of the stack in our DFT code, 10 runs (242 atoms): 333 to 1,221 s each on 16 vCPUs (AMD EPYC, Intel Xeon)."]}